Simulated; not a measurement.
{"formula": "Ru5AlSi4", "space_group": "P4/mmm", "property": "Mössbauer parameters", "of": {"nucleus": "99Ru"}, "method": {"name": "r²SCAN", "program": "dft", "known_error": "In our tests its isomer shifts missed 11 measured ones by 0.06 mm/s on average, of a range of 1.9."}, "notes": ["The parameters are for atoms at rest. Velocities are for the γ ray of 89.4 keV. The coupling is eQVzz, for the excited level's tabulated quadrupole moment Q of +231 mb (Stone, IAEA, INDC(NDS)-0833, 2021). A site's number counts its element's sites in the structure's order.", "The isomer shift is against Ru metal, from the density at the nucleus by a straight line that is fitted to the measured shifts of 11 sites. Four of those are complex ions, which we calculated in salts of our own choice. We haven't compared this nucleus's calculated couplings with measured ones."], "values": {"sites": {"Ru1": {"isomer_shift_mm_per_s": -0.45, "quadrupole_coupling_mm_per_s": -0.1, "Vzz_1e21_V_per_m2": -1.25, "asymmetry": 0, "Vzz_axis": "along c"}, "Ru2": {"isomer_shift_mm_per_s": -0.45, "quadrupole_coupling_mm_per_s": -0.12, "Vzz_1e21_V_per_m2": -1.5, "asymmetry": 0, "Vzz_axis": "along c"}, "Ru3": {"isomer_shift_mm_per_s": -0.4, "quadrupole_coupling_mm_per_s": 0.2, "Vzz_1e21_V_per_m2": 2.53, "asymmetry": 0, "Vzz_axis": "along c"}}, "mean_isomer_shift_mm_per_s": -0.43}, "structure": {"cell": {"a": 2.921, "c": 14.647}, "sites": [["Ru", "1a", 0, 0, 0], ["Ru", "2g", 0, 0, 0.1971], ["Ru", "2g", 0, 0, 0.3928], ["Al", "1d", 0.5, 0.5, 0.5], ["Si", "2h", 0.5, 0.5, 0.1003], ["Si", "2h", 0.5, 0.5, 0.3022]], "relaxed_in": "r²SCAN", "starting_structure": "a calculated one from the Open Quantum Materials Database"}, "ground_state": {"method": "r²SCAN", "program": "dft", "energy_above_hull_meV_per_atom": 4, "magnetic_order": "none"}, "notes_on_the_results": {"notes": ["At Ru2, a coarser mesh of k-points changes the quadrupole coupling by 0.01 mm/s.", "By Löwdin's projections, Ru1's d orbitals hold 7.58 electrons, and dxy + dx²−y² − (dxz + dyz)/2 − dz² is 0.00, with z along the axis of Vzz; Ru2's d orbitals hold 7.58 electrons, and dxy + dx²−y² − (dxz + dyz)/2 − dz² is 0.00, with z along the axis of Vzz; Ru3's d orbitals hold 7.65 electrons, and dxy + dx²−y² − (dxz + dyz)/2 − dz² is −0.02, with z along the axis of Vzz. These counts move charge from anions to cations, so they compare only between sites with like neighbours, and to about 0.03 electron. A positive imbalance makes Vzz more positive, but uneven p orbitals, which aren't counted, often outweigh it."]}, "run_times": {"this_property": ["r²SCAN single point with electric field gradients (10 atoms, 3,136 k-points): 18 s on 16 vCPUs (AMD EPYC).", "r²SCAN single point with electric field gradients (10 atoms, 1,452 k-points): 24 s on 4 vCPUs (AMD EPYC).", "r²SCAN single point (10 atoms, 864 k-points): 23 s on 4 vCPUs (AMD EPYC).", "Together these used 7.9 vCPU-minutes."]}}